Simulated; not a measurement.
{"series": "Responses to fields and strains: Al0.67Sc0.33N with 8 X on cation sites, in a cell of 48 formula units, as a film at +1% strain", "what_changes": "the element X", "about": "These values are gathered from the members' own records, and the series may have further members that aren't given here. A pair of members is compared in the methods that have both. The methods disagree on it if two put it in opposite orders, each by more than any stated margin, and it's otherwise too close to tell if one is within that margin. Signs are counted likewise. A percentage is null where the mean size is within the margin. Agreement between methods doesn't show that they're right.", "quantities": [{"quantity": "the wurtzite phase's static permittivity along c", "methods_and_checks": ["DFT, for one domain at 0 K, from structures that the learned potential PET-MAD proposed. Each functional has its own relaxations. Against measurements, the static permittivity of stress-free cells in r²SCAN+rVV10 had errors of −35 to +15% (9 values) in AlN and its alloys."], "members": [{"member": "B", "r²SCAN+rVV10": 17.23, "r²SCAN": 17.12, "PBEsol": 19.28, "LDA": 19.05}, {"member": "Y", "r²SCAN+rVV10": 17.03, "r²SCAN": 16.85, "PBEsol": 18.89, "LDA": 18.92}, {"member": "La", "r²SCAN+rVV10": 17.2, "r²SCAN": 17.33, "PBEsol": 18.4, "LDA": 18.04}, {"member": "Ga", "r²SCAN+rVV10": 13.94, "r²SCAN": 13.89, "PBEsol": 14.95, "LDA": 14.8}], "agreement": {"margin": 0.05, "all methods": {"on_each_member's_sign": {"agree": 4, "disagree": 0}, "on_each_pair's_order": {"agree": 4, "disagree": 2}}, "r²SCAN against r²SCAN+rVV10": {"on_each_member's_sign": {"agree": 4, "disagree": 0}, "on_each_pair's_order": {"agree": 5, "disagree": 0, "too_close_to_tell": 1}, "mean_difference": -0.0525, "mean_absolute_difference_as_percent_of_the_mean_size": 0.7, "mean_absolute_difference_in_changes_between_members_as_percent_of_their_mean_size": 9.9}, "PBEsol against r²SCAN+rVV10": {"on_each_member's_sign": {"agree": 4, "disagree": 0}, "on_each_pair's_order": {"agree": 4, "disagree": 1, "too_close_to_tell": 1}, "mean_difference": 1.53, "mean_absolute_difference_as_percent_of_the_mean_size": 9.4, "mean_absolute_difference_in_changes_between_members_as_percent_of_their_mean_size": 37.6}, "LDA against r²SCAN+rVV10": {"on_each_member's_sign": {"agree": 4, "disagree": 0}, "on_each_pair's_order": {"agree": 4, "disagree": 1, "too_close_to_tell": 1}, "mean_difference": 1.35, "mean_absolute_difference_as_percent_of_the_mean_size": 8.3, "mean_absolute_difference_in_changes_between_members_as_percent_of_their_mean_size": 40.9}}}, {"quantity": "the wurtzite phase's e33, in C/m²", "methods_and_checks": ["DFT, for one domain at 0 K, from structures that the learned potential PET-MAD proposed. Each functional has its own relaxations. Against measurements, the constants e of stress-free cells in r²SCAN+rVV10 had errors of −13 to +24% (14 values) in AlN and its alloys."], "members": [{"member": "B", "r²SCAN+rVV10": 2.66, "r²SCAN": 2.53, "PBEsol": 2.92, "LDA": 3.11}, {"member": "Y", "r²SCAN+rVV10": 3.24, "r²SCAN": 3.12, "PBEsol": 3.57, "LDA": 3.75}, {"member": "La", "r²SCAN+rVV10": 2.28, "r²SCAN": 2.2, "PBEsol": 2.47, "LDA": 2.56}, {"member": "Ga", "r²SCAN+rVV10": 2.71, "r²SCAN": 2.59, "PBEsol": 2.84, "LDA": 3.02}], "agreement": {"margin": 0.015, "all methods": {"on_each_member's_sign": {"agree": 4, "disagree": 0}, "on_each_pair's_order": {"agree": 5, "disagree": 1}}, "r²SCAN against r²SCAN+rVV10": {"on_each_member's_sign": {"agree": 4, "disagree": 0}, "on_each_pair's_order": {"agree": 6, "disagree": 0}, "mean_difference": -0.113, "mean_absolute_difference_as_percent_of_the_mean_size": 4.1, "mean_absolute_difference_in_changes_between_members_as_percent_of_their_mean_size": 5.1}, "PBEsol against r²SCAN+rVV10": {"on_each_member's_sign": {"agree": 4, "disagree": 0}, "on_each_pair's_order": {"agree": 5, "disagree": 1}, "mean_difference": 0.227, "mean_absolute_difference_as_percent_of_the_mean_size": 8.4, "mean_absolute_difference_in_changes_between_members_as_percent_of_their_mean_size": 22.9}, "LDA against r²SCAN+rVV10": {"on_each_member's_sign": {"agree": 4, "disagree": 0}, "on_each_pair's_order": {"agree": 5, "disagree": 1}, "mean_difference": 0.387, "mean_absolute_difference_as_percent_of_the_mean_size": 14.2, "mean_absolute_difference_in_changes_between_members_as_percent_of_their_mean_size": 28.3}}}, {"quantity": "the wurtzite phase's d33 with its plane clamped, in pm/V", "methods_and_checks": ["DFT, for one domain at 0 K, from structures that the learned potential PET-MAD proposed. Each functional has its own relaxations. Against measurements, the constants d of stress-free cells in r²SCAN+rVV10 had errors of −22 to +28% (9 values) in AlN and its alloys."], "members": [{"member": "B", "r²SCAN+rVV10": 14.4, "r²SCAN": 13.5, "PBEsol": 18.06, "LDA": 18.56}, {"member": "Y", "r²SCAN+rVV10": 20.75, "r²SCAN": 19.73, "PBEsol": 26.32, "LDA": 26.6}, {"member": "La", "r²SCAN+rVV10": 12.12, "r²SCAN": 11.63, "PBEsol": 14.57, "LDA": 14.61}, {"member": "Ga", "r²SCAN+rVV10": 13.99, "r²SCAN": 13.19, "PBEsol": 16.45, "LDA": 17.18}], "agreement": {"margin": 0.05, "all methods": {"on_each_member's_sign": {"agree": 4, "disagree": 0}, "on_each_pair's_order": {"agree": 6, "disagree": 0}}, "r²SCAN against r²SCAN+rVV10": {"on_each_member's_sign": {"agree": 4, "disagree": 0}, "on_each_pair's_order": {"agree": 6, "disagree": 0}, "mean_difference": -0.802, "mean_absolute_difference_as_percent_of_the_mean_size": 5.2, "mean_absolute_difference_in_changes_between_members_as_percent_of_their_mean_size": 6.4}, "PBEsol against r²SCAN+rVV10": {"on_each_member's_sign": {"agree": 4, "disagree": 0}, "on_each_pair's_order": {"agree": 6, "disagree": 0}, "mean_difference": 3.53, "mean_absolute_difference_as_percent_of_the_mean_size": 23.1, "mean_absolute_difference_in_changes_between_members_as_percent_of_their_mean_size": 40.2}, "LDA against r²SCAN+rVV10": {"on_each_member's_sign": {"agree": 4, "disagree": 0}, "on_each_pair's_order": {"agree": 6, "disagree": 0}, "mean_difference": 3.92, "mean_absolute_difference_as_percent_of_the_mean_size": 25.6, "mean_absolute_difference_in_changes_between_members_as_percent_of_their_mean_size": 42.0}}}, {"quantity": "the wurtzite phase's thickness coupling kt², in %", "methods_and_checks": ["DFT, for one domain at 0 K, from structures that the learned potential PET-MAD proposed. Each functional has its own relaxations. Against measurements, the coupling of stress-free cells in r²SCAN+rVV10 had errors of −4 to +94% (7 values) in AlN and its alloys."], "members": [{"member": "B", "r²SCAN+rVV10": 20.1, "r²SCAN": 18.4, "PBEsol": 23.6, "LDA": 25.5}, {"member": "Y", "r²SCAN+rVV10": 30.9, "r²SCAN": 29.2, "PBEsol": 35.9, "LDA": 37.3}, {"member": "La", "r²SCAN+rVV10": 15.4, "r²SCAN": 14.3, "PBEsol": 18.1, "LDA": 19.0}, {"member": "Ga", "r²SCAN+rVV10": 23.5, "r²SCAN": 21.8, "PBEsol": 26.1, "LDA": 28.4}], "agreement": {"margin": 0.15, "all methods": {"on_each_member's_sign": {"agree": 4, "disagree": 0}, "on_each_pair's_order": {"agree": 6, "disagree": 0}}, "r²SCAN against r²SCAN+rVV10": {"on_each_member's_sign": {"agree": 4, "disagree": 0}, "on_each_pair's_order": {"agree": 6, "disagree": 0}, "mean_difference": -1.55, "mean_absolute_difference_as_percent_of_the_mean_size": 6.9, "mean_absolute_difference_in_changes_between_members_as_percent_of_their_mean_size": 3.6}, "PBEsol against r²SCAN+rVV10": {"on_each_member's_sign": {"agree": 4, "disagree": 0}, "on_each_pair's_order": {"agree": 6, "disagree": 0}, "mean_difference": 3.45, "mean_absolute_difference_as_percent_of_the_mean_size": 15.4, "mean_absolute_difference_in_changes_between_members_as_percent_of_their_mean_size": 16.0}, "LDA against r²SCAN+rVV10": {"on_each_member's_sign": {"agree": 4, "disagree": 0}, "on_each_pair's_order": {"agree": 6, "disagree": 0}, "mean_difference": 5.07, "mean_absolute_difference_as_percent_of_the_mean_size": 22.6, "mean_absolute_difference_in_changes_between_members_as_percent_of_their_mean_size": 17.8}}}, {"quantity": "the wurtzite phase's C33, in GPa", "methods_and_checks": ["DFT, for one domain at 0 K, from structures that the learned potential PET-MAD proposed. Each functional has its own relaxations. Against measurements, the stiffness of stress-free cells in r²SCAN+rVV10 had errors of −16 to +14% (19 values) in AlN and its alloys."], "members": [{"member": "B", "r²SCAN+rVV10": 185.0, "r²SCAN": 187.0, "PBEsol": 162.0, "LDA": 167.0}, {"member": "Y", "r²SCAN+rVV10": 156.0, "r²SCAN": 158.0, "PBEsol": 135.0, "LDA": 141.0}, {"member": "La", "r²SCAN+rVV10": 188.0, "r²SCAN": 189.0, "PBEsol": 169.0, "LDA": 175.0}, {"member": "Ga", "r²SCAN+rVV10": 193.0, "r²SCAN": 197.0, "PBEsol": 173.0, "LDA": 176.0}], "agreement": {"margin": 1.5, "all methods": {"on_each_member's_sign": {"agree": 4, "disagree": 0}, "on_each_pair's_order": {"agree": 5, "disagree": 0, "too_close_to_tell": 1}}, "r²SCAN against r²SCAN+rVV10": {"on_each_member's_sign": {"agree": 4, "disagree": 0}, "on_each_pair's_order": {"agree": 6, "disagree": 0}, "mean_difference": 2.25, "mean_absolute_difference_as_percent_of_the_mean_size": 1.2, "mean_absolute_difference_in_changes_between_members_as_percent_of_their_mean_size": 7.9}, "PBEsol against r²SCAN+rVV10": {"on_each_member's_sign": {"agree": 4, "disagree": 0}, "on_each_pair's_order": {"agree": 6, "disagree": 0}, "mean_difference": -20.8, "mean_absolute_difference_as_percent_of_the_mean_size": 11.5, "mean_absolute_difference_in_changes_between_members_as_percent_of_their_mean_size": 11.4}, "LDA against r²SCAN+rVV10": {"on_each_member's_sign": {"agree": 4, "disagree": 0}, "on_each_pair's_order": {"agree": 5, "disagree": 0, "too_close_to_tell": 1}, "mean_difference": -15.8, "mean_absolute_difference_as_percent_of_the_mean_size": 8.7, "mean_absolute_difference_in_changes_between_members_as_percent_of_their_mean_size": 14.9}}}]}